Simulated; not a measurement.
{"step": "CH3CC* → CH2CC* + H*", "face": "RuAl(110)", "about": "Part of a network of reactions for the thermal atomic layer deposition of RuAl on itself. The slab was cut from the crystal at rev-vdW-DF2's lattice (a = 2.993 Å), and is 6.3 Å thick, with its lowest 50% of atoms held and Al and Ru outermost. In rev-vdW-DF2 its surface energy is 42% above that of the lowest face that was tried, (100), at chemical potentials midway between those of the film's equilibria with its two neighbouring solids. In rev-vdW-DF2's tests of this slab with Cl, CO and an adatom, a finer k-mesh than the energies' moved an energy of adsorption by up to 0.007 eV (0.4%), a wider cell (where the site was the same) by 0.01 eV (0.6%), and more held layers by 0.05 eV (2.7%), where the percentages are of those energies' mean size. The clean slab has no moment in rev-vdW-DF2, but r²SCAN+rVV10 has a magnetic state that is 1 meV an atom lower, which isn't used.", "method": "Plane-wave PAW DFT in our DFT code. rev-vdW-DF2 made the structures and vibrations, from starts that learned potentials proposed, and r²SCAN+rVV10, optB88-vdW and RPBE are single points on those structures. optB88-vdW is close kin to rev-vdW-DF2, so their agreement shows little, and RPBE has no dispersion, so it binds large fragments too weakly. A star marks what is adsorbed. Each fragment is alone in its cell on a clean face, where a film that grows is crowded and rough. Energies are electronic, with no zero-point energy unless they say so. The slab is Al32Ru32, with its lowest 32 atoms held, in a cell of 1.01 nm² by 22.5 Å, with a dipole correction. Its k-mesh is 2×2 shifted for structures and 3×3 for energies, which are extrapolated from a Gaussian smearing of 0.2 eV. Each energy had a search for lower electronic states. rev-vdW-DF2's also tested for a magnet, and the other methods have spin only where it found one. Wavenumbers are with the slab held still, so by the reduced mass the stretch of a bond to one of its atoms is too low, by up to about half where that atom is much the lighter. Reactants and products are each at their lowest found, and apart, from runs that aren't among those timed here. Atoms count as bonded within 1.22 times the sum of their covalent radii plus 0.1 Å, and hollows of different stacking aren't told apart.", "search": "The learned potential PET-MAD began 18 scans and 40 guesses with the bonds half made, and refined the lowest, which it also tried at 24 other places. Another learned potential climbed from 32 copies of the lowest tops. DFT tried 4 of the lowest paths, and a lower one may exist. Moves between sites and conformers are taken to be faster than the step. One calculator jumped between all these structures, which is the likely cause of any warning on its trajectory's energy.", "known_errors": ["Against 15 barriers of small molecules on Ru, Rh, Ir and NiAl, derived from measurements (three are those of functionals that match molecular beams, one of them RPBE), the mean absolute error was 0.41 eV (46% of the mean size) in rev-vdW-DF2, 0.50 (55%) in r²SCAN+rVV10, 0.35 (39%) in optB88-vdW and 0.16 (18%) in RPBE. On average rev-vdW-DF2 put the 7 from the gas 0.56 eV (77%) too low, the 5 splittings on the surface 0.29 eV (31%) too low and the 3 recombinations 0.28 eV (22%) too high. In rev-vdW-DF2, 29 differences between them of over 0.2 eV (0.87 on average) were 58% off, and 86% had the right sign. So rev-vdW-DF2 missed our pass mark (0.2 eV and 25%, with differences under 50% off and 85% right in sign). RPBE met it. Trends between faces are barely tested. No measured case had a halogen, a precursor or a large ligand, or was on Mo or a silicide.", "A random 162 steps were searched again on PET-MAD alone, about three times as hard and from another seed. In rev-vdW-DF2 its top was over 0.1 eV lower (about 14% of a typical barrier) in 24, and that much higher in 11. Only 10 of the lower ones were converged saddles that lead to the products, and those were at most 0.5 eV lower.", "As a test of the program alone, VASP made r²SCAN+rVV10 single points on the same structures for 1099 steps of smaller fragments without spin. Its barriers differed from our DFT code's by a mean 0.004 eV (0.6% of their mean size), and by at most 0.03."], "outcome": "The top is a saddle that was converged on DFT's forces, with a negative curvature along its mode. DFT relaxations from its two sides gave the structures before and after it. Those could stop at 0.05 eV/Å, so either may be a shelf and no true minimum.", "top_above_the_reactants_eV": {"rev-vdW-DF2": 0.76, "r²SCAN+rVV10": 0.7, "optB88-vdW": 0.86, "RPBE": 0.82, "range": "0.16 eV, 20% of their mean size (0.16 eV without RPBE)"}, "reaction_energy_eV": {"rev-vdW-DF2": 0.13, "r²SCAN+rVV10": 0.04, "optB88-vdW": 0.2, "RPBE": 0.21, "range": "0.17 eV, 117% of their mean size (0.16 eV without RPBE)", "signs": "agree"}, "rates": {"about": "By transition-state theory, at kT/h over the highest in free energy of the top and the two sides, with no tunnelling, diffusion or count of equivalent paths. Where two fragments meet, a constant is per site, and is to be multiplied by both coverages. The adsorbate's atoms vibrate harmonically on a rigid slab, with imaginary modes and those under 50 cm⁻¹ raised to that, which understates the entropy of what is loosely bound.", "°C": [200, 300, 400], "forward": {"rev-vdW-DF2_zero_point_change_to_the_top_eV": -0.16, "rev-vdW-DF2_prefactor_over_the_top_at_300_°C_per_s": "6.7e+12", "log10_rate_constant_per_s": {"rev-vdW-DF2": [6.3, 7.5, 8.4], "r²SCAN+rVV10": [6.9, 8.0, 8.8], "optB88-vdW": [5.3, 6.7, 7.6], "RPBE": [5.6, 7.0, 7.9], "range": [1.6, 1.3, 1.2], "range_without_RPBE": [1.6, 1.3, 1.2]}}, "backward": {"rev-vdW-DF2_zero_point_change_to_the_top_eV": -0.01, "rev-vdW-DF2_prefactor_over_the_top_at_300_°C_per_s": "9.6e+12", "log10_rate_constant_per_s": {"rev-vdW-DF2": [6.2, 7.5, 8.3], "r²SCAN+rVV10": [6.0, 7.2, 8.1], "optB88-vdW": [6.0, 7.3, 8.2], "RPBE": [6.5, 7.7, 8.5], "range": [0.5, 0.5, 0.4], "range_without_RPBE": [0.2, 0.3, 0.2]}}}, "in_rev-vdW-DF2": {"apart": {"CH3CC*": "C to 1 Al and 2 Ru (×2)", "CH2CC*": "C to 2 Al and 1 Ru (×2); C to 1 Ru", "H*": "H to 2 Ru"}, "along_the_path": {"before": {"eV_against_the_top_on_the_structures_mesh": -0.56, "parting_C3–H6_Å": 1.1, "bonded": "C to 2 Al and 1 Ru (×2)"}, "top": {"eV_against_the_top_on_the_structures_mesh": 0.0, "parting_C3–H6_Å": 1.61, "bonded": "C to 2 Al and 1 Ru (×2); C to 1 Ru; H to 1 Ru"}, "after": {"eV_against_the_top_on_the_structures_mesh": -0.16, "parting_C3–H6_Å": 2.22, "bonded": "C to 2 Al and 1 Ru (×2); C to 1 Ru; H to 1 Al and 1 Ru"}}, "at_the_top": {"bonds_to_the_slab_Å": {"C1–Ru(s)": [1.89], "C1–Al(s)": [2.22, 2.22], "C2–Ru(s)": [2.08], "C2–Al(s)": [2.34, 2.35], "C3–Ru(s)": [2.23], "H6–Ru(s)": [1.68]}, "own_bonds_Å": {"C1–C2": 1.34, "C2–C3": 1.43, "C3–H4": 1.09, "C3–H5": 1.09}, "bader_charge_e": -1.24, "bader_charges_e": {"C1": -0.66, "C2": -0.58, "C3": -0.02, "H4": 0.06, "H5": 0.06, "H6": -0.1}, "work_function_eV": {"clean": 4.91, "with_it": 4.5}, "d_band_centre_of_the_bonded_atoms_when_clean_eV": -0.83, "largest_move_of_a_slab_atom_Å": 0.2, "wavenumbers_cm-1": "798i 116 185 272 303 363 365 450 606 829 938 1025 1057 1405 1557 1818 2988 3061", "structure_Å": "C1 0.00 0.00 1.34; C2 -1.08 0.76 1.57; C3 -2.05 1.45 2.37; H4 -1.71 2.33 2.92; H5 -2.77 0.83 2.92; H6 -3.15 2.24 1.50; Al(s) -1.51 -0.90 -0.03; Al(s) 0.34 1.72 -0.03; Ru(s) 1.15 -0.81 0.07; Ru(s) -2.33 1.65 0.17"}}, "run_times": ["a search for a fragment's poses with the learned potential PET-MAD (70 atoms): 352 s on 16 vCPUs (AMD EPYC).", "a search for a step's saddles with the learned potential PET-MAD (70 atoms): 735 s on 16 vCPUs (AMD EPYC).", "rev-vdW-DF2 search for a saddle and its ends in our DFT code, with the learned potential PET-MAD choosing the steps, 2 runs (70 atoms): 324 to 494 s each on 16 vCPUs (AMD EPYC).", "rev-vdW-DF2 relaxation of a slab in our DFT code (64 atoms): 22 s on 16 vCPUs (AMD EPYC).", "rev-vdW-DF2 single point on a slab in our DFT code, with a search for lower electronic states, 3 runs (64 to 70 atoms): 40 to 566 s each on 16 vCPUs (AMD EPYC, Intel Xeon).", "r²SCAN+rVV10 single point on a slab in our DFT code, with a search for lower electronic states, 2 runs (64 to 70 atoms): 60 to 124 s each on 16 vCPUs (AMD EPYC).", "optB88-vdW single point on a slab in our DFT code, with a search for lower electronic states, 2 runs (64 to 70 atoms): 61 to 77 s each on 16 vCPUs (Intel Xeon).", "RPBE single point on a slab in our DFT code, with a search for lower electronic states, 2 runs (64 to 70 atoms): 22 to 46 s each on 16 vCPUs (Intel Xeon).", "searches for saddles and their ends with a learned potential, and not DFT (70 atoms): 18 s on one shared H100.", "rev-vdW-DF2 force constants of an adsorbate by finite differences in our DFT code (70 atoms): 349 s on 16 vCPUs (AMD EPYC)."]}